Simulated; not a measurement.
{"property": "capture of carriers at a defect's level", "host": "rock-salt MgO", "formula": "MgO", "space_group": "Fm-3m", "defect": "Pb on a site of Mg", "symbol": "Pb_Mg", "level": "(+2/+1)", "series": ["Capture at the levels of Pb_Mg in rock-salt MgO", "Capture at the (+2/+1) level of Pb_Mg in rock-salt MgO, alone and with a neighbouring defect", "Capture at the (+2/+1) level of defects on a site of Mg in rock-salt MgO", "Capture at the (+2/+1) level of Pb on a cation's site, in several hosts"], "method": "Every value is calculated by DFT, and not measured, in our plane-wave PAW DFT code. Each is under its method's name: the screened hybrid HSE06; DD-r²SCAN, which is r²SCAN with a share of 1/ε∞ = 0.333 of unscreened exact exchange; the middle-range hybrid HISS; or plain r²SCAN, whose gap is too narrow. The cell has 160 sites, on r²SCAN's lattice, with one mean-value k-point and smooth cutoffs centred on 510 eV (HSE06 and HISS) and 540 eV (DD-r²SCAN and r²SCAN). Each charge's start came from a search of many sites, shapes and spins in r²SCAN and HSE06. HSE06 relaxed those starts. To find two states that a downhill path joins, one charge's structure is then given the other charge and relaxed. Each method relaxed both states at those spins, and followed each along the line through the minima, with closed shells kept unpolarised. Lower electronic states were searched for at both minima's structures, and not at the other points. The points take a looser SCF tolerance than the default, which moved a test's energy by under 0.2 meV. Where the carrier leaves its orbital on the defect, the difference of the two curves is extended as a straight line. Levels have Kumagai and Oba's correction (Phys. Rev. B 89, 195205), and count from that method's own band edges. The ions beyond the cell are added, as a second vibration that a point charge displaces, to the relaxation energies, Huang–Rhys factors, light, barriers and cross-sections. Cross-sections follow Alkauskas, Yan and Van de Walle (Phys. Rev. B 90, 075202), on each method's anharmonic curves. All take HSE06's electron–phonon coupling with the bands within 26 meV of the edge, uncorrected for the cell's charge, and a point charge's Sommerfeld factor at HSE06's harmonic mean mass. That analysis is by our own code. There is no spin–orbit coupling, dispersion term, vibrational entropy or narrowing of the gap by vibrations.", "lab_check": {"result": "This kind missed most of the marks that were set before it was compared with measurements. Only its levels passed. The figures are HSE06's, mostly for Si, Ge and GaN, and no gate oxide or silicon nitride was checked.", "levels": "Passed in HSE06 and DD-r²SCAN, and missed in the other two. 55 of 57 were found, and missed by 0.13 eV on average (10% of the gap), and by up to 0.67. DD-r²SCAN's missed by 0.13, HISS's by 0.18 and r²SCAN's by 0.28. Differences within a host missed by 0.14 eV, which is 90% of their mean size, though those over 0.2 eV had the right sign in 93% of pairs. The only three in oxides (Ga₂O₃ and ZnO) were all about 0.4 eV too shallow (34 to 71% of their depth). HSE06's gaps of GaN and AlN are 8% too narrow, and the other hybrids' 5 to 16% too wide. Oxides' gaps may be further off.", "relaxation_energies": "Missed. 20 were too large by 0.17 eV on average (53% of the measured mean), as an offset and not a factor, and the other hybrids' were larger still. In GaN about 0.07 eV of that comes from how the measured ones are defined. Changes within a host were good to 28%, and those over 0.1 eV had the right sign in 96% of pairs. Ten phonon energies were 37% too low, largely as they leave out the ions beyond the cell.", "light": "Missed. All 16 energies were too low, by 0.45 eV on average (17%; DD-r²SCAN's missed by 12% and HISS's by 11%) and by up to 1.3 in ZnO, though changes over 0.2 eV within a host all had the right sign. Ten widths in GaN were within 11% on average, but their order was unreliable.", "cross_sections": "Missed badly. 30 of 44 got a value. The 16 that release under three times their relaxation energy were off by a median factor of 10, and by up to 10⁵. The other 14 were off by a median factor of about 6,000, and by up to 10¹⁰ or more, nearly all too low, as were all 7 at attractive centres.", "barriers": "Missed. The cross-sections' own had a value for only 11, which missed by 0.02 eV on average, or as much as their size. Of the 16 classical barriers on the curves, 8 were under 0.1 eV, and the rest were 0.12 to 2.3 eV. So a high barrier or a small cross-section here doesn't show that the real capture is slow."}, "known_error": "A random sample, of 69 levels of 25 defects, was repeated in HSE06 in a cell about twice as large, at one k-point. In gaps over 2 eV the levels moved by 0.3% of the gap on average, the relaxation energies by 1.5% of their mean and the barriers by 5% of theirs. In narrower gaps those were 1.3%, 7% and 27%, the last mostly in a few cases. Cross-sections typically moved under twofold, but at worst by over 10⁵ (in Ge). By the later, fuller set of those repeats, about one in nine distances between the minima, and one in seven Huang–Rhys factors, moved by 10% or more. Searching 26 crossings in all coordinates changed their barriers by about 20% of their mean, and lowered 5 by over 0.1 eV. In a small cell, VASP's HSE06 repeated 172 sums of the two relaxation energies to 0.3% of their mean in the wider gaps, and to 0.5% in the narrower. In one more it ended in another electronic state, and was 55% higher. A barrier that rests on an extended curve is rough. Searching 47 defects again, with three times the random moves, found a state that was over 0.1 eV lower at 5 of their 154 stable charges (3%), all in oxides.", "definitions": "Q is the mass-weighted distance along the straight line from the higher charge's minimum (x = 0) to the lower's (x = 1). A charge's relaxation energy is its energy at the other's structure above its own minimum. Its phonon energy is from the cell's curvature along Q about that minimum, and its Huang–Rhys factor counts the phonons in its relaxation. A barrier on the curves is the least classical energy at which the two states meet, with the carrier at its band's edge. Tunnelling or a crossing off the line can make a real activation energy far lower, and a repulsive centre's field adds to it. Marcus's is (released − λ)²/4λ, for the mean relaxation energy λ, where the two are within twofold. A capture is inverted if it releases more than the final charge's relaxation energy. Light's energies are vertical ones, between the level and that band's edge. They're given where they lie in the gap and both charges keep the carrier on the defect, and don't show that it glows. A width is at half height, for a Gaussian. It takes one vibration along the line for all those in the cell, and so is narrower than they would give wherever soft and stiff ones both take part. A cross-section is for direct capture by many phonons alone, into one final structure, and is the coefficient over √(3kT/m), with the density-of-states mass. It leaves out capture through excited or hydrogen-like states, other vibrations, Auger capture and light, so a real one can be far larger. The carrier is taken to be in its band, though many oxides trap holes by themselves. A host's atom between the sites, with an empty site beside it, has sometimes just swung aside by about 1 Å, with its bonds whole. A small v is a vacancy.", "band_gap_eV": {"HSE06": 6.54, "DD-r²SCAN": 8.62, "HISS": 7.81, "r²SCAN": 5.69}, "level_above_valence_band_eV": {"HSE06": 2.95, "DD-r²SCAN": 4.11, "HISS": 3.69, "r²SCAN": 2.1}, "distance_between_the_minima_u½Å": {"HSE06": 1.17, "DD-r²SCAN": 1.22, "HISS": 1.22, "r²SCAN": 1.14}, "longest_move_of_an_atom_Å": {"HSE06": 0.11, "DD-r²SCAN": 0.11, "HISS": 0.12, "r²SCAN": 0.11}, "part_of_each_relaxation_energy_from_ions_beyond_the_cell_eV": 0.42, "states": [{"charge": 2, "net_spin_μB": 0, "structure_in_HSE06": "One Pb lies on a 6-fold site of Mg, with 6 O at 2.13 Å.", "relaxation_energy_eV": {"HSE06": 1.4, "DD-r²SCAN": 1.53, "HISS": 1.55, "r²SCAN": 1.3}, "phonon_energy_meV": {"HSE06": 80, "DD-r²SCAN": 82, "HISS": 83, "r²SCAN": 78}, "Huang_Rhys_factor": {"HSE06": 17.0, "DD-r²SCAN": 18.0, "HISS": 18.0, "r²SCAN": 16.0}}, {"charge": 1, "net_spin_μB": 1, "structure_in_HSE06": "One Pb lies on a 6-fold site of Mg, with 6 O at 2.24 Å.", "relaxation_energy_eV": {"HSE06": 1.49, "DD-r²SCAN": 1.64, "HISS": 1.66, "r²SCAN": 1.41}, "phonon_energy_meV": {"HSE06": 80, "DD-r²SCAN": 82, "HISS": 82, "r²SCAN": 79}, "Huang_Rhys_factor": {"HSE06": 18.0, "DD-r²SCAN": 20.0, "HISS": 20.0, "r²SCAN": 17.0}}], "electron_capture": {"reaction": "Pb_Mg(+2) + e⁻ → Pb_Mg(+1)", "centre": "attractive", "energy_released_eV": {"HSE06": 3.59, "DD-r²SCAN": 4.51, "HISS": 4.12, "r²SCAN": 3.59}, "barrier_rests_on_an_extended_curve_in": "DD-r²SCAN", "Marcus's_barrier_eV": {"HSE06": 0.79, "DD-r²SCAN": 1.35, "HISS": 0.98, "r²SCAN": 0.91}, "emitted_light_eV": {"HSE06": 2.09, "DD-r²SCAN": 2.87, "HISS": 2.46, "r²SCAN": 2.17}, "its_width_at_0_K_eV": {"HSE06": 0.84, "DD-r²SCAN": 0.89, "HISS": 0.89, "r²SCAN": 0.82}, "absorbed_light_that_frees_the_carrier_eV": {"HSE06": 4.99, "DD-r²SCAN": 6.04, "HISS": 5.66, "r²SCAN": 4.89}, "doubts_on_the_cross_section": "An attractive centre often captures much faster through its hydrogen-like states.", "direct_multiphonon_cross_section_at_300_K_cm²": {"HSE06": 1.3e-17, "DD-r²SCAN": 1.1e-20, "HISS": 1.6e-18, "r²SCAN": 3.9e-18}, "its_range_among_the_hybrids_in_decades": 3.1, "in_HSE06": {"coupling_eV_per_u½Å": 0.27, "coupling_taken_at": "Pb_Mg(+1)", "Sommerfeld_factor_at_300_K": 20.0, "coefficient_at_300_K_cm³_per_s": 2.6e-10, "cross_section_cm²": {"150 K": 1.6e-17, "450 K": 2.5e-17}, "its_activation_energy_near_300_K_eV": 0.02}}, "hole_capture": {"reaction": "Pb_Mg(+1) + h⁺ → Pb_Mg(+2)", "centre": "repulsive", "energy_released_eV": {"HSE06": 2.95, "DD-r²SCAN": 4.11, "HISS": 3.69, "r²SCAN": 2.1}, "Marcus's_barrier_eV": {"HSE06": 0.39, "DD-r²SCAN": 1.01, "HISS": 0.68, "r²SCAN": 0.1}, "emitted_light_eV": {"HSE06": 1.55, "DD-r²SCAN": 2.58, "HISS": 2.15, "r²SCAN": 0.8}, "its_width_at_0_K_eV": {"HSE06": 0.76, "DD-r²SCAN": 0.8, "HISS": 0.81}, "absorbed_light_that_frees_the_carrier_eV": {"HSE06": 4.45, "DD-r²SCAN": 5.75, "HISS": 5.35, "r²SCAN": 3.52}, "doubts_on_the_cross_section": "The coupling along the line is very weak, as it is where symmetry forbids it, so other vibrations, or a band just past the edge, may carry the capture.", "direct_multiphonon_cross_section_at_300_K_cm²": {"HSE06": "under 1e-24", "DD-r²SCAN": "under 1e-24", "HISS": "under 1e-24", "r²SCAN": 1.9e-22}, "in_HSE06": {"coupling_eV_per_u½Å": 0.0007, "coupling_taken_at": "Pb_Mg(+2)", "Sommerfeld_factor_at_300_K": 0.0013}}, "agreement_between_methods": {"the_level_lies": {"in the gap's lower half": "HSE06, DD-r²SCAN, HISS and r²SCAN"}, "the_lower_barrier_on_the_curves_is": {"the hole's": "HSE06, HISS and r²SCAN", "neither, within 0.05 eV or both too high": "DD-r²SCAN"}, "the_electron's_capture_is": {"inverted": "HSE06, DD-r²SCAN, HISS and r²SCAN"}, "the_hole's_capture_is": {"inverted": "HSE06, DD-r²SCAN, HISS and r²SCAN"}, "range_of_λ_among_the_hybrids_as_percent_of_its_mean": 10}, "atoms_in_HSE06": {"orbital_that_takes_the_carrier": "By Löwdin's projections at x = 0.5 and one k-point, which can make like atoms differ, it has 38% on Pb1 (mostly s), 8% on O1 (mostly p), 8% on O2 (mostly p), 8% on O5 (mostly p), 8% on O6 (mostly p) and 8% on O3 (mostly p), and 1% on the half of the atoms that is furthest from the defect.", "bonds_and_near_distances_that_change_most_Å_from_+2_to_+1": ["Mg3–O2 2.137 → 2.026", "Mg5–O5 2.138 → 2.028", "Mg4–O6 2.138 → 2.028", "Mg1–O1 2.137 → 2.026", "O1–Pb1 2.129 → 2.239", "Mg2–O4 2.136 → 2.026"], "columns": "atom | place at x = 0, in Å from the defect's middle | move to x = 1, in Å | moments at x = 0 and 1, in μB | Bader charges likewise", "nearest_atoms": ["Pb1 | 0.00 0.00 0.00 | 0.00 0.00 0.00 | 0.00 0.27 | 2.14 1.65", "O1 | 0.00 0.00 2.13 | 0.00 0.00 0.11 | 0.00 0.10 | -1.54 -1.59", "O2 | 0.00 0.00 -2.13 | 0.00 0.00 -0.11 | 0.00 0.10 | -1.54 -1.59", "O3 | 2.13 0.00 0.00 | 0.11 0.00 0.00 | 0.00 0.10 | -1.54 -1.59", "O4 | -2.13 0.00 0.00 | -0.11 0.00 0.00 | 0.00 0.10 | -1.54 -1.59", "O5 | 0.00 2.13 0.00 | 0.00 0.11 0.00 | 0.00 0.10 | -1.54 -1.59", "O6 | 0.00 -2.13 0.00 | 0.00 -0.11 0.00 | 0.00 0.10 | -1.54 -1.59", "Mg1 | 0.00 0.00 4.26 | 0.00 0.00 0.00 | 0.00 0.01 | 1.74 1.74", "Mg2 | -4.27 0.00 0.00 | 0.00 0.00 0.00 | 0.00 0.01 | 1.74 1.74", "Mg3 | 0.00 0.00 -4.27 | 0.00 0.00 0.00 | 0.00 0.01 | 1.74 1.74", "Mg4 | 0.00 -4.27 0.00 | 0.00 0.00 0.00 | 0.00 0.01 | 1.74 1.74", "Mg5 | 0.00 4.27 0.00 | 0.00 0.00 0.00 | 0.00 0.01 | 1.74 1.74"]}, "curves_in_HSE06": {"columns": "x | Q in u½Å | the cell's energy in eV above its own minimum, of Pb_Mg(+2) | of Pb_Mg(+1). Brackets mark a point that the curve leaves out, as one charge's electrons are changing their state there or before it, and a dash one that wasn't obtained.", "points": ["-1.46 | -1.72 | 2.619 | –", "-1.10 | -1.29 | 1.416 | (4.462)", "-0.74 | -0.86 | 0.614 | 3.189", "-0.37 | -0.43 | 0.150 | 2.014", "0.00 | 0.00 | 0.000 | 1.071", "0.25 | 0.29 | 0.065 | 0.600", "0.50 | 0.59 | 0.254 | 0.265", "0.75 | 0.88 | 0.561 | 0.066", "1.00 | 1.17 | 0.980 | 0.000", "1.36 | 1.60 | 1.778 | 0.138", "1.76 | 2.07 | 2.890 | 0.598", "2.17 | 2.54 | 4.273 | 1.400", "2.59 | 3.04 | 5.951 | 2.603"]}, "host_crystal": {"primitive_cell_Å": ["2.1019 -2.1019 0.0000", "-2.1019 0.0000 -2.1019", "2.1019 2.1019 0.0000"], "supercell_matrix": [[1, 4, 5], [-1, -2, 3], [3, -2, -1]], "nearest_image_Å": 12.6, "means_over_directions_in_r²SCAN": {"optical_permittivity": 3.01, "static_permittivity": 9.8, "mean_longitudinal_optical_phonon_meV": 89}, "masses_of_one_band_and_valley_in_HSE06": {"electron": {"density_of_states": 0.36, "harmonic_mean": 0.36}, "hole": {"density_of_states": 2.3, "harmonic_mean": 0.86}}}, "run_times": ["HSE06 relaxation and search for lower electronic states in our DFT code, 3 runs (160 atoms): 18 to 22 s each on one H100.", "HSE06 in our DFT code: both charges' relaxations, the points of both curves, and the searches for lower electronic states (160 atoms): 163 s on one H100.", "HSE06 relaxation of the perfect supercell, and band edges in the primitive cell, in our DFT code (160 atoms): 14 s on one H200.", "HSE06 electron–phonon couplings with the band edges in our DFT code (160 atoms): 125 s on one H100.", "DD-r²SCAN in our DFT code: both charges' relaxations, the points of both curves, and the searches for lower electronic states (160 atoms): 189 s on one H100.", "DD-r²SCAN relaxation of the perfect supercell, and band edges in the primitive cell, in our DFT code (160 atoms): 20 s on one H200.", "HISS in our DFT code: both charges' relaxations, the points of both curves, and the searches for lower electronic states (160 atoms): 188 s on one H100.", "HISS relaxation of the perfect supercell, and band edges in the primitive cell, in our DFT code (160 atoms): 35 s on one H200.", "r²SCAN in our DFT code: both charges' relaxations, the points of both curves, and the searches for lower electronic states (160 atoms): 656 s on 32 vCPUs (AMD EPYC 9755).", "r²SCAN relaxation of the perfect supercell, and band edges in the primitive cell, in our DFT code (160 atoms): 13 s on 32 vCPUs (AMD EPYC)."]}